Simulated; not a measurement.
{"formula": "ZnSnO2", "space_group": "C2/m", "property": "Seebeck coefficient against doping and temperature", "of": {"carriers": "holes"}, "method": {"name": "Boltzmann equation at a constant relaxation time, on r²SCAN's bands with spin–orbit coupling", "program": "The DFT code and BoltzTraP2 26.3.1", "known_error": "In our only tests with gaps over 1 eV in r²SCAN, on three oxides and TiCoSb, whose gaps reach 2.2 eV, it fell short of all 14 measured coefficients, typically by a third. Our checks add no k-points between the lines that a note describes, so a value can occasionally be off by several times what they show, above all where many bands cross near an edge, as in a supercell."}, "notes": ["Each mass is that of one parabolic band with as many holes and the same conductivity or Seebeck coefficient.", "The values without an axis are for grains of all orientations side by side. In so low a symmetry the axes are the conductivity's principal ones, which are found anew at each doping and temperature.", "While one sign of carrier conducts, the coefficient depends on how the relaxation time changes with energy, and not on its length. The second set of values has scattering in proportion to the density of states, which in doped crystals missed measurements by more, nearly always falling short, and sometimes had the wrong sign.", "Doping only moves the Fermi level in the static crystal's bands, which is crude at 10²¹ per cm³. Phonon drag and polarons are left out, and whether the crystal can be so doped or so heated isn't calculated.", "The remaining notes are on the crystal's structure and ground state.", "The gap of an oxide of Zn, Cd, In or tetravalent Sn in r²SCAN is often half the real one."], "caution": "Some of these results are doubtful; see the notes after them.", "structure": {"cell": {"a": 16.065, "b": 3.383, "c": 11.895, "beta": 130.9}, "sites": [["Zn", "4i", 0.0848, 0, 0.1935], ["Zn", "4i", 0.1843, 0, 0.5887], ["Sn", "4i", 0.3209, 0, 0.9442], ["Sn", "4i", 0.4839, 0, 0.3318], ["O", "4i", 0.0752, 0, 0.976], ["O", "4i", 0.0879, 0, 0.3661], ["O", "4i", 0.3351, 0, 0.7736], ["O", "4i", 0.392, 0, 0.4347]], "relaxed_in": "r²SCAN", "starting_structure": "a calculated one from the Alexandria database"}, "values": {"net_doping_per_cm3": [1e+18, 1e+19, 1e+20, 1e+21], "seebeck_coefficient_microvolt_per_K": {"300 K": [721, 522, 325, 130], "600 K": [781, 582, 384, 188], "900 K": [822, 624, 425, 230]}, "seebeck_coefficient_with_scattering_by_density_of_states_microvolt_per_K": {"300 K": [700, 502, 307, 132], "600 K": [781, 582, 385, 192], "900 K": [828, 630, 432, 238]}, "seebeck_coefficient_by_axis_microvolt_per_K": {"best conducting": {"300 K": [720, 521, 323, 122], "600 K": [759, 561, 362, 159], "900 K": [794, 595, 397, 199]}, "second": {"300 K": [718, 520, 326, 159], "600 K": [824, 625, 428, 237], "900 K": [879, 681, 483, 289]}, "third": {"300 K": [739, 541, 343, 170], "600 K": [865, 666, 469, 278], "900 K": [871, 673, 473, 267]}}, "conductivity_over_relaxation_time_1e18_per_ohm_m_s": {"300 K": [0.0093, 0.093, 0.92, 8.1], "600 K": [0.0074, 0.074, 0.73, 6.8], "900 K": [0.0067, 0.067, 0.67, 6.5]}, "conductivity_over_relaxation_time_by_axis_1e18_per_ohm_m_s": {"best conducting": {"300 K": [0.023, 0.23, 2.2, 20], "600 K": [0.016, 0.16, 1.6, 14], "900 K": [0.013, 0.13, 1.3, 12]}, "second": {"300 K": [0.0034, 0.033, 0.33, 2.8], "600 K": [0.0032, 0.032, 0.32, 3.3], "900 K": [0.0037, 0.037, 0.37, 4.0]}, "third": {"300 K": [0.0021, 0.021, 0.21, 1.8], "600 K": [0.0026, 0.026, 0.26, 2.8], "900 K": [0.0033, 0.033, 0.33, 3.5]}}, "undoped_seebeck_coefficient_microvolt_per_K": {"900 K": -751}, "undoped_seebeck_coefficient_with_scattering_by_density_of_states_microvolt_per_K": {"900 K": -1045}, "undoped_seebeck_coefficient_by_axis_microvolt_per_K": {"best conducting": {"900 K": -969}, "second": {"900 K": -504}, "third": {"900 K": -784}}, "undoped_conductivity_over_relaxation_time_1e18_per_ohm_m_s": {"900 K": 9.4e-05}, "undoped_conductivity_over_relaxation_time_by_axis_1e18_per_ohm_m_s": {"best conducting": {"900 K": 0.00012}, "second": {"900 K": 0.00011}, "third": {"900 K": 5.7e-05}}, "undoped_carriers_of_each_sign_per_cm3": {"900 K": 2200000000000000.0}, "fermi_level_below_the_valence_band_top_eV": {"300 K": [-0.16, -0.1, -0.04, 0.03], "600 K": [-0.37, -0.25, -0.13, 0.0], "900 K": [-0.59, -0.41, -0.23, -0.04]}, "conductivity_mass_in_electron_masses": {"300 K": [3.0, 3.0, 3.1, 3.5], "600 K": [3.8, 3.8, 3.8, 4.1], "900 K": [4.2, 4.2, 4.2, 4.4]}, "seebeck_mass_in_electron_masses": {"300 K": [5.8, 5.8, 5.8, 5.0], "600 K": [4.6, 4.6, 4.6, 4.3], "900 K": [4.2, 4.2, 4.2, 4.1]}, "highest_power_factor_over_relaxation_time_1e10_W_per_m_K2_s": {"300 K": 15, "600 K": 24, "900 K": 34}, "doping_at_that_power_factor_per_cm3": {"300 K": 5e+20, "600 K": 1e+21, "900 K": 1e+21}, "seebeck_coefficient_at_that_power_factor_microvolt_per_K": {"300 K": 182, "600 K": 188, "900 K": 230}, "gap_of_these_bands_eV": 1.92}, "ground_state": {"method": "r²SCAN", "program": "dft", "energy_above_hull_meV_per_atom": 128, "magnetic_order": "none"}, "notes_on_the_results": {"notes": ["The bands have a gap of 1.92 eV, against a gap of 1.93 eV without spin–orbit coupling.", "Within 0.3 eV of their top, the valence bands have maxima at a point near k = (0.96, 0.42, −0.48) (2 valleys), at a point near k = (0, 0.17, 0.5) (2 valleys, 0.16 eV lower) and at a point near k = (0.02, 0.48, 0.46) (2 valleys, 0.20 eV lower). Here k is in the reciprocal axes of the conventional cell. Valleys with a barrier of under 15 meV between them count as one. Where two bands cross, the interpolation can make the crossing look like a valley.", "The sums count the calculated bands' states within 1.2 eV of the band edges, with BoltzTraP2's limit on the Fermi function's argument (fd._FD_XMAX) set to 60. For the second set, our script finds the mean squared velocity at each energy in bins of 0.005 meV, on up to eight randomly shifted k-meshes.", "BoltzTraP2 interpolated the bands from 1,570 k-points that symmetry leaves distinct, and misses further points near the edges by about 2 meV. The crystal's lattice planes lie up to 9.0 Å apart, so each k-point near a band edge was put on a line of 16 across the zone, at right angles to those planes. As a check, the sums were repeated with lines of half as many, and with a Fourier series that is smoother from one line to the next, each time with other random shifts. That changes the given tables of Seebeck coefficients and conductivities by 1% or less, with a coefficient's size taken as at least 86 μV/K and at most 500.", "The undoped values hang on the gap, and the coefficient above all on the assumption that electrons and holes have the same relaxation time. At 900 K they hold only for a perfect crystal, since a real one's defects can outnumber so few carriers. At 300 and 600 K so few carriers cross the gap that they aren't given.", "The highest power factor is sought among the dopings of 10¹⁷ to 10²¹ per cm³ that give the coefficient the carriers' own sign, and leave the Fermi level within 0.5 eV of the gap. At 600 and 900 K it is still rising at one of those limits.", "The remaining notes are on the crystal's structure and ground state.", "The crystal's relaxation began in space group P-1 with 16 atoms in the primitive cell, and ended within 0.03 Å of the higher symmetry of space group C2/m.", "Learned potentials relaxed some other structures of this formula and put them higher, and DFT didn't calculate them, so one may still be lower."]}, "run_times": {"this_property": ["r²SCAN+SOC single point with band energies, 4 runs (16 atoms, 48 k-points): from 25 s (bands at 90 k-points) to 91 s (bands at 151 k-points) on 16 vCPUs, summing to 3.7 min.", "r²SCAN+SOC single point with band energies, 5 runs (16 atoms, 48 k-points): from 66 s to 3.2 min (both of those: bands at 231 k-points) on 16 vCPUs (Intel Xeon), summing to 9.4 min.", "BoltzTraP2, band interpolation and Boltzmann transport, 3 runs (16 atoms, 7 bands): from 18 s (1,010 irreducible k-points) to 29 s (1,570 irreducible k-points) on 4 vCPUs (AMD EPYC), summing to 69 s.", "BoltzTraP2, band interpolation and search for valleys (16 atoms, 7 bands, 424 irreducible k-points): 7 s on 4 vCPUs (AMD EPYC).", "Together these used 3.6 vCPU-hours."]}}